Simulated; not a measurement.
{"material": "amorphous Ba₀.₇Mg₀.₃O₁ on 4H-SiC", "family": "amorphous insulators on GaN and silicon carbide", "design": {"channel": "4H-SiC", "host": "Ba", "guest": "Mg", "share": 0.3, "nitrogen": 0}, "what": "band alignment of amorphous Ba₀.₇Mg₀.₃O₁ on 4H-SiC(0001)", "method": "The line-up is the mean of 10 stacks in r²SCAN, and the insulator's edges are the median of 6 vibrating cells in dielectric-dependent PBE0. All were quenched with the learned potential PET-MAD. The channel's edges are HSE06's, with spin–orbit coupling. The code is our DFT code, but for the channel's lattice and spin–orbit shift and the permittivity, which are VASP's. The interfaces are abrupt, with no interlayer. A stack has a gap if r²SCAN gives it over 0.3 eV at its one k-point. The others are averaged in, and the barriers are unsound if they are the majority. The optical permittivity is from r²SCAN in VASP.", "check_against_measurements": {"summary": "Barriers for holes were compared with 18 photoemission values from three groups, mostly of simple oxides on GaN. A change of insulator within one group's values was 0.63 eV off, against 1.03 eV for predicting no change, but among the metal oxides alone it was hardly better than predicting no change. Barriers for electrons failed the same check (1.6 eV off, no better than no change), and oxynitrides, the interface's own dipole and the other properties are unchecked.", "properties": {"barrier for holes": {"bar": "missed, with an error in a change of 0.63 eV, where 0.5 was allowed and predicting no change gives 1.03", "least_change_taken_as_resolved": "0.65 eV"}}, "failed": {"barrier for electrons": "an error in a change of 1.63 eV, against a bar of 0.50 and 1.60 for predicting no change"}}, "known_limit": "Against 12 measured cases on GaN and SiC, ten of this method's conduction edges were within about 0.8 eV, as often high as low. MgO's was about 3 eV too low, and that of an oxide of Al and Ti 1.5 eV too high. So a change in the barrier for electrons between insulators was no better than predicting none.", "caveats": ["By our own rule, a cell is partly crystallised if its cations' strongest Bragg peak is over half a perfect crystal's. Glassy ones have 0.15 to 0.4 of it, and some lie between.", "The hybrid's gaps of these glasses can miss those of real films by about 2 eV either way. Silica's is 9.9 eV against a measured 8.9 (Afanas'ev and Stesmans, 2000), and MgO's barriers on GaN are 2.3 eV for holes and 0.1 for electrons, against a measured 1.2 and 2.8 (Supardan and colleagues, 2019)."], "percent_of_stacks_with_a_gap": 80.0, "channel_gap_ev": 3.137, "values": {"electron_barrier_ev": 0.164, "hole_barrier_ev": 0.894, "insulator_gap_ev": 4.195}, "standard_errors_of_sampling": {"electron_barrier_ev": 0.285, "hole_barrier_ev": 0.276, "insulator_gap_ev": 0.119}, "partly_crystallised_but_counted_with_the_rest": {"stacks": "0 of 10", "cells_of_the_glass": "0 of 6"}, "definitions": "The barrier for holes is the channel's valence edge less the insulator's, and that for electrons is the insulator's conduction edge less the channel's. By our own rule, the glass's valence edge passes over one filled level for every 20 anions, which in oxides usually puts it 0.2 to 0.7 eV under the highest, and with nitrogen can put it further. Its conduction edge passes over up to as many empty levels that are spread over fewer than ten atoms.", "run_times": ["r²SCAN and HSE06 on the channel's crystal in our DFT code (8 atoms): 8 s on 16 vCPUs (Intel Xeon).", "melt, quench and vibrations of the glass with PET-MAD, 6 runs (100 atoms): 1,374 to 1,744 s each on 4 vCPUs (AMD EPYC).", "r²SCAN relaxation of the glass in our DFT code, 6 runs (100 atoms): 311 to 1,390 s each on 16 vCPUs (AMD EPYC, Intel Xeon).", "levels of the glass in our DFT code, once with HSE06 and twice with dielectric-dependent PBE0, 6 runs (100 atoms): 330 to 751 s each on 16 vCPUs (AMD EPYC, Intel Xeon).", "melt and quench of the insulator on the channel with PET-MAD, 10 runs (272 atoms): 622 to 1,940 s each on 16 vCPUs (AMD EPYC, Intel Xeon).", "r²SCAN relaxation of the stack in our DFT code, 10 runs (368 atoms): 231 to 931 s each on 16 vCPUs (AMD EPYC, Intel Xeon)."]}